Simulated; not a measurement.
{"formula": "Ba2Pu2O7", "space_group": "Imma", "property": "refractive index and optical absorption", "method": {"name": "r²SCAN by independent particles, moved to HSE06's gap, without excitons, local fields, phonons or spin–orbit coupling", "program": "dft", "known_error": "We have no test on magnets, and in our tests on 54 other crystals with direct gaps over 1.2 eV, it missed the refractive index measured below the gap by 3% on average."}, "notes": ["Spin–orbit coupling, which is left out, splits a partly filled f shell, and may change the gap and this spectrum markedly.", "The onsets share the error of HSE06's gap. We have no test on such magnets, and in our tests on four magnetic dioxides of actinides HSE06 missed the measured gap by 0.3 eV on average.", "The remaining notes are on the crystal's structure and ground state.", "A partly filled 5f shell has several states in r²SCAN, and a calculation can end in one that is up to 0.1 eV per atom above the lowest, with another gap and another ranking of the magnetic orders.", "r²SCAN puts the filled 5f levels of plutonium too high and the empty ones too low, so the real gap may be much wider than r²SCAN's, as it was by 1.5 to 2 eV in our tests of three dioxides.", "r²SCAN can choose the wrong magnetic order, or give one to a crystal that really has none."], "caution": "Some of these results are doubtful; see the notes after them.", "structure": {"cell": {"a": 8.157, "b": 11.217, "c": 8.142}, "sites": [["Ba", "4a", 0, 0, 0], ["Ba", "4c", 0.25, 0.25, 0.25], ["Pu", "4b", 0, 0, 0.5], ["Pu", "4d", 0.25, 0.25, 0.75], ["O", "4e", 0, 0.25, 0.8398], ["O", "8h", 0, 0.0933, 0.2872], ["O", "16j", 0.2066, 0.1189, 0.5662]], "relaxed_in": "r²SCAN", "starting_structure": "a calculated one from the Alexandria database"}, "values": {"refractive_index_at_long_wavelengths": 2.09, "electronic_permittivity": 4.37, "refractive_index_at_589_nm": 2.17, "refractive_index_at_589_nm_by_polarisation": {"along a": 2.15, "along b": 2.19, "along c": 2.17}, "birefringence_at_long_wavelengths": 0.039, "birefringence_at_589_nm": 0.056, "abbe_number": null, "onset_of_direct_absorption_at_1_per_μm_eV": 2.81, "onset_above_band_gap_eV": 0.1, "onset_of_direct_absorption_at_10_per_μm_eV": 3.68, "direct_absorption_at_589_nm_per_μm": 0, "efficiency_of_an_ideal_solar_cell_0.5_μm_thick_by_direct_absorption_percent": 5.5}, "ground_state": {"method": "r²SCAN", "program": "dft", "energy_above_hull_meV_per_atom": 8, "magnetic_order": "antiferromagnetic"}, "notes_on_the_results": {"notes": ["Every transition is moved up by 1.73 eV, which makes the least direct gap 2.71 eV, as in HSE06. That is also its band gap.", "The transition across r²SCAN's least direct gap is forbidden or nearly so: its Kane energy 2|p|²/m is under 0.01 eV. No transition at that point up to 3.0 eV higher has a mean Kane energy of 1 eV.", "Some polarisation reaches 1 per μm at 2.78 eV, and at 3.15 eV all of them do, a spread of 0.37 eV. By axis, it is first reached at 2.80 eV along a, 2.80 eV along b and 3.10 eV along c. In between, the strongest absorption falls back to 0.63 per μm, at 3.00 eV.", "Up to 10 eV, the mean ε₂, smoothed by 0.1 eV, has peaks of 1.9 at 3.8 eV and 5.0 at 7.3 eV.", "The mean index rises by 0.0751 from 656 to 486 nm, for an Abbe number of 15.6, which doesn't count, since the crystal absorbs at or near those wavelengths.", "Sunlight (AM1.5G) offers 3.9 mA/cm² above the band gap of 2.71 eV, of which a film 500 nm thick on a mirror, with no reflection at its front, absorbs 2.5. With only the radiative loss of a perfect absorber with that gap, a film's efficiency would be 5.5%. That is as uncertain as the absorption near the edge.", "The shift exceeds the gap that it corrects, so the strength of the absorption near the edge is uncertain. Where that absorption is strong, the index is uncertain too, even at long wavelengths. In a magnet one shift for all transitions is crude, and those within an ion's own shell, which colour many such crystals, are missing. Its magnetic order, with its orbitals, has less symmetry than the given structure, and so adds to any difference between polarisations. Domains, or warmth, would average that part out. With Pu, spin–orbit coupling could lower the edge by anything from almost nothing to about 1.2 eV, and no value from this spectrum is corrected for that. If p, d or f levels of Pu form a band edge, spin–orbit coupling mixes them, which can brighten a weak or forbidden transition, though not one that parity forbids, and can shrink the spread between polarisations. r²SCAN misplaces the f levels of Pu, so the transitions from or to them are unreliable.", "The order of its spins splits polarisations that the given structure makes alike, so the spread of the onsets is unsure, and the birefringence may owe something to that order.", "The remaining notes are on the crystal's structure and ground state.", "The ground state's moments on plutonium are the spins alone, without the orbital moments that spin–orbit coupling brings. The real moments on plutonium, and their order, may be quite different, or they may vanish.", "In its magnetic order, a distortion shifts atoms by up to 0.01 Å, which is averaged out in the structure that is given."]}, "run_times": {"this_property": ["HSE06 single point with band energies (44 atoms, 15 k-points, bands at 6 k-points, spin-polarised): 2.1 h on 32 vCPUs (Intel Xeon).", "PBEsol+U single point, 2 runs (44 atoms, 4 k-points, spin-polarised): 40 s to 11 min each on 4 vCPUs (Intel Xeon).", "PBEsol+U search for the lowest filling of the orbitals (44 atoms, 4 k-points, spin-polarised, light settings): 4.0 min on 16 vCPUs (Intel Xeon).", "HSE06 single point with band energies, with its SCF unconverged, 2 runs (44 atoms, 15 k-points, bands at 6 k-points, spin-polarised): 10 to 20 min each on 32 vCPUs (Intel Xeon).", "r²SCAN single point with independent-particle optics, with its SCF unconverged, 3 runs (44 atoms, 64 k-points, spin-polarised): from 15 min (1 k-point for the optics, 195 empty bands) to 18 min (286 empty bands) on 16 vCPUs, summing to 50 min.", "r²SCAN single point with independent-particle optics, 2 runs (44 atoms, 64 k-points, spin-polarised): 14 min (1 k-point for the optics, 195 empty bands) and 97 min (286 empty bands, k·p interpolation between the k-points) on 32 vCPUs (Intel Xeon).", "Together these used 157 vCPU-hours."]}}